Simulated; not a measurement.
{"formula": "SrCoZn11", "space_group": "C2/m", "property": "plasma frequency and Fermi velocity", "method": {"name": "r²SCAN", "program": "The DFT code and BoltzTraP2 26.3.1", "known_error": "In our tests on 28 metals, its plasma frequencies missed the measured ones by 13% in the median and were mostly too high, most of all in the magnets Fe and FeSn, at 1.7 and 2.6 times the measured."}, "notes": ["The sums over the Fermi surface are at 300 K, without spin–orbit coupling. The plasma frequency is Drude's, unscreened. All electrons are taken to have one mean free path λ, which isn't calculated. Correlations that make electrons heavier are left out.", "These are the figures of the magnetic order that is given, and can change much with that order.", "The remaining notes are on the crystal's structure and ground state.", "r²SCAN puts the magnetic metals Cr, Fe and Co too low in energy beside many of their compounds, so one that has been made can seem unstable, most of all where that element is among its competing phases.", "r²SCAN can give a metal moments that are too large, or that the real one lacks, and can choose the wrong order."], "caution": "Some of these results are doubtful; see the notes after them.", "values": {"plasma_frequency_eV": 3.74, "rms_fermi_velocity_1e5_m_per_s": 5.19, "resistivity_times_mean_free_path_1e-16_ohm_m2": 20.4, "lowest_plasma_frequency_eV": 2.47, "highest_plasma_frequency_eV": 4.41, "resistivity_times_mean_free_path_along_best_axis_1e-16_ohm_m2": 14.7, "resistivity_times_mean_free_path_along_worst_axis_1e-16_ohm_m2": 38.3}, "structure": {"cell": {"a": 4.986, "b": 12.76, "c": 6.794, "beta": 110.84}, "sites": [["Sr", "2a", 0, 0, 0], ["Co", "2d", 0, 0.5, 0.5], ["Zn", "2c", 0, 0, 0.5], ["Zn", "4e", 0.25, 0.25, 0], ["Zn", "8j", 0.1086, 0.3854, 0.2361], ["Zn", "8j", 0.1893, 0.1754, 0.36]], "relaxed_in": "r²SCAN", "starting_structure": "a calculated one from the Alexandria database"}, "ground_state": {"method": "r²SCAN", "program": "dft", "energy_above_hull_meV_per_atom": 88, "magnetic_order": "antiferromagnetic"}, "notes_on_the_results": {"notes": ["The plasma frequency is 4.41 eV at 9° from a, 4.06 at 9° from the normal to the ab plane and 2.47 along b, with a root mean square of 3.74. On their own k-mesh, these sums have 0.31 states per eV and atom at the Fermi level.", "The resistivity times λ is 14.7 × 10⁻¹⁶ Ω m² at 9° from a, 18.7 at 9° from the normal to the ab plane and 38.3 along b, with a harmonic mean of 20.4.", "A check of the slopes at some points suggests that the interpolation makes the plasma frequency about 4% too low."]}, "run_times": {"this_property": ["r²SCAN single point with band energies, 29 runs (26 atoms, 225 k-points, spin-polarised): from 71 s (bands at 55 k-points) to 7.5 min (bands at 186 k-points) on 16 vCPUs, summing to 2.0 h.", "BoltzTraP2, band interpolation and Boltzmann transport, 4 runs (26 atoms, 18 bands): from 3 s (55 irreducible k-points) to 9 s (1,177 irreducible k-points) on 4 vCPUs (AMD EPYC), summing to 21 s.", "BoltzTraP2, band interpolation and Boltzmann transport, 2 runs (26 atoms, 18 bands): 31 s (3,248 irreducible k-points) and 3.9 min (9,020 irreducible k-points) on 32 vCPUs.", "Together these used 35 vCPU-hours."]}}